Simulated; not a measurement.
{"formula": "NiPd3", "space_group": "Pm-3m", "property": "magnetocrystalline anisotropy and orbital moments", "method": {"name": "r²SCAN with spin–orbit coupling, by second variation with a local stand-in for r²SCAN's exchange–correlation kernel in the spins' response", "program": "dft", "known_error": "We haven't tested its orbital moments against measurements."}, "notes": ["Orbital moments are means over a site's atoms, within atomic spheres, in second variation, and positive where parallel to the atom's spin.", "The finest k-mesh has 686 points, with 44 empty bands and a smearing of 0.1 eV.", "The remaining notes are on the crystal's structure and ground state.", "r²SCAN can give a metal moments that are too large, or that the real one lacks, and can choose the wrong order."], "values": {"anisotropy_constant_MJ_per_m3": null, "spin_magnetisation_T": 0.41, "orbital_moments_μB": {"spins along a": {"Ni": 0.088, "Pd": 0.036}}}, "structure": {"cell": {"a": 3.826}, "sites": [["Ni", "1a", 0, 0, 0], ["Pd", "3c", 0, 0.5, 0.5]], "relaxed_in": "r²SCAN", "starting_structure": "a calculated one from the Alexandria database"}, "ground_state": {"method": "r²SCAN", "program": "dft", "energy_above_hull_meV_per_atom": 51, "magnetic_order": "ferromagnetic"}, "notes_on_the_results": {"notes": ["Spin–orbit coupling is added to the collinear state by second variation. In r²SCAN the spin moments within atomic spheres are Ni 1.04, Pd 0.35 μB.", "The crystal and its order are cubic, so to second order in the coupling no direction is favoured. The fourth-order constant that is left isn't calculated. In a metal it is usually some hundredths of a MJ/m³, but can be much more where an atom has a large orbital moment.", "The remaining notes are on the crystal's structure and ground state.", "The crystal lies 51 meV per atom above another structure of this formula, one built by analogy with a form of NiPdPt₂, in space group P4/mmm."]}, "run_times": {"this_property": ["r²SCAN single point with force-theorem magnetic anisotropy (4 atoms, 686 k-points, spin-polarised): 24 s on 4 vCPUs (AMD EPYC)."]}}